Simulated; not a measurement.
{"formula": "CrAs2", "space_group": "Pnnm", "property": "relaxed structure and formation energy", "method": {"name": "r²SCAN", "program": "dft", "known_error": "On magnetic metals in our tests, it missed measured formation enthalpies by 0.08 eV per atom and volumes by 2% on average. Its competing phases and elements may have used any of our builds. Put on one zero, their energies agreed within 0.13 meV per atom in nine of ten, but about one magnetic run in fifty ended in another state."}, "notes": ["The hull is built from a list of measured and predicted phases of these elements, in the same method. Most of those were relaxed by a learned potential and then loosely by DFT, which in a few left the potential's cell as it was.", "In our tests the cohesive energies of 22 transition metals missed by 0.4 eV per atom on average, and a compound carries its elements' errors in proportion.", "r²SCAN puts the magnetic metals Cr, Fe and Co too low in energy beside many of their compounds, so one that has been made can seem unstable, most of all where that element is among its competing phases. In our tests, the formation energies of CoSb, Co₂P, Zr₂Co, HfCo₂, FeGe, FeSi and Cr₃Si lay about 0.1 to 0.2 eV per atom above measured ones, but those of Pt's alloys with Cr or Fe (CrPt₃, FePt, FePt₃ and Fe₃Pt) lay about as far below.", "r²SCAN can give a metal moments that are too large, or that the real one lacks, and can choose the wrong order.", "r²SCAN's large moments on Cr made several metals' volumes over 5% too large in our tests."], "caution": "Some of these results are doubtful; see the notes after them.", "values": {"formation_energy_eV_per_atom": -0.276, "energy_above_hull_meV_per_atom": 0, "cohesive_energy_eV_per_atom": 3.35, "band_gap_eV": 0.0, "states_at_fermi_level_per_eV_per_atom": 0.05, "unenhanced_sommerfeld_coefficient_mJ_per_K2_per_mol_of_atoms": 0.11, "density_g_per_cm3": 6.3, "volume_Å3_per_atom": 17.75, "magnetic_order": "antiferromagnetic", "kind_of_order_is_decided_in_this_method": true, "net_moment_μB_per_formula_unit": 0.0, "dimensions_of_bonding": 3, "is_polar": false, "nearest_neighbours_Å": {"As–As": 2.44, "Cr–As": 2.5}, "neighbours": {"Cr": "6 As (4 at 2.50 and 2 at 2.55 Å) [CrAs₆ octahedron, angles 77 to 103°]", "As": "1 As at 2.44 Å and 3 Cr (2 at 2.50 and 1 at 2.55 Å)"}, "shortest_distances_of_other_pairs_Å": {"Cr–Cr": 3.1}, "lowest_mixture_of_other_formulas": [{"formula": "CrAs", "space_group": "P6_3/mmc", "share_of_atoms": 0.667, "formation_energy_eV_per_atom": -0.404, "structure_is_from": "the Materials Project"}, {"formula": "As", "share_of_atoms": 0.333}], "energy_above_that_mixture_meV_per_atom": -7}, "structure": {"cell": {"a": 5.405, "b": 6.356, "c": 3.1}, "sites": [["Cr", "2a", 0, 0, 0], ["As", "4g", 0.1696, 0.3736, 0]], "relaxed_in": "r²SCAN", "before_relaxation": {"source": "a guess, made by putting other elements into another crystal's structure, and relaxing or resizing it with learned potentials", "space_group": "Pnnm", "cell": {"a": 5.317, "b": 6.208, "c": 3.312}, "sites": [["Cr", "2a", 0, 0, 0], ["As", "4g", 0.1754, 0.3761, 0]]}}, "notes_on_the_results": {"notes": ["DFT reaches this structure both by itself and after a learned potential has taken the relaxation's first steps. No distortion of lower symmetry was looked for, except any that an order of spins or orbitals brings, so the crystal may be unstable against one.", "The states at the Fermi level are averaged over about 0.1 eV. Its bands overlap so little that this average may be what gives it most of them, so they and the Sommerfeld coefficient are only rough.", "Through its 6 As, Cr shares edges with 2 Cr, and corners with 8 Cr (Cr–As–Cr 124°).", "The formation energy is relative to antiferromagnetic bcc Cr and black As (not its usual form).", "Learned potentials relaxed some other structures of this formula and put them higher, and DFT didn't calculate them, so one may still be lower.", "It has no gap, as the valence and conduction bands overlap, by at least 0.08 eV.", "Its bands, in r²SCAN, touch or overlap only slightly, and that functional can close a real gap."]}, "run_times": {"relaxation_and_ground_state": ["The learned potential PET-OMat, first guess at the structure, which DFT may not use (6 atoms): 10 s on 4 vCPUs (AMD EPYC).", "r²SCAN single point, 22 runs: from 8 s (6 atoms, 280 k-points, light settings) to 69 s (6 atoms, 792 k-points, spin-polarised) on 4 vCPUs (Intel Xeon), summing to 8.2 min.", "r²SCAN single point, 15 runs (spin-polarised): from 5 s (12 atoms, 160 k-points, light settings) to 2.5 min (24 atoms, 256 k-points) on 16 vCPUs, summing to 5.5 min.", "r²SCAN relaxation, 5 runs (spin-polarised): from 10 s (12 atoms, 96 k-points, 6 steps) to 59 s (24 atoms, 48 k-points, 6 steps) on 16 vCPUs, summing to 1.9 min.", "r²SCAN relaxation (6 atoms, 144 k-points, spin-polarised, 5 steps): 27 s on 4 vCPUs (Intel Xeon).", "r²SCAN single point with band energies, 2 runs (12 atoms, 8×8×8 k-mesh, spin-polarised): 20 s (bands at 11 k-points) and 32 s (bands at 224 k-points) on 16 vCPUs (AMD EPYC).", "Together these used 2.8 vCPU-hours."]}}